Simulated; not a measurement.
{"formula": "Ba2ZnAlF9", "space_group": "Pnma", "property": "electric field gradients and quadrupole couplings", "method": {"name": "r²SCAN", "program": "dft", "known_error": "In our tests on 74 crystals, 83 quadrupole couplings of various elements lay typically 10% from the measured ones, and within 25% four times in five, though small ones can be far off."}, "notes": ["The gradients are for atoms at rest. Vzz is the tensor's principal value of largest size. A coupling is the size of eQVzz/h, for the isotope's tabulated quadrupole moment Q (Stone, IAEA, INDC(NDS)-0833, 2021). A site's number counts its element's sites in the structure's order.", "The remaining notes are on the crystal's structure and ground state.", "The gap of a halide in r²SCAN is typically 25 to 35% too narrow, by our tests."], "values": {"sites": {"Ba1": {"Vzz_1e21_V_per_m2": 5.51, "asymmetry": 0.2, "isotope": "137Ba", "quadrupole_coupling_size_MHz": 31.4, "highest_NQR_line_MHz": 15.8}, "Ba2": {"Vzz_1e21_V_per_m2": 8.87, "asymmetry": 0.6, "isotope": "137Ba", "quadrupole_coupling_size_MHz": 50.6, "highest_NQR_line_MHz": 26.8}, "Zn": {"Vzz_1e21_V_per_m2": 1.14, "asymmetry": 0.0, "isotope": "67Zn", "quadrupole_coupling_size_MHz": 3.35, "highest_NQR_line_MHz": 1.01}, "Al": {"Vzz_1e21_V_per_m2": 0.31, "asymmetry": 0.67, "Vzz_axis": "at 82° to its shortest bond (to F)", "isotope": "27Al", "quadrupole_coupling_size_MHz": 1.11, "highest_NQR_line_MHz": 0.31}, "F1": {"Vzz_1e21_V_per_m2": 5.24, "asymmetry": 0.1}, "F2": {"Vzz_1e21_V_per_m2": 6.11, "asymmetry": 0.01}, "F3": {"Vzz_1e21_V_per_m2": 7.65, "asymmetry": 0.32}, "F4": {"Vzz_1e21_V_per_m2": 8.4, "asymmetry": 0.15}, "F5": {"Vzz_1e21_V_per_m2": 4.07, "asymmetry": 0.28}, "F6": {"Vzz_1e21_V_per_m2": 5.5, "asymmetry": 0.18}}}, "structure": {"cell": {"a": 17.698, "b": 5.543, "c": 7.365}, "sites": [["Ba", "4c", 0.0347, 0.25, 0.2133], ["Ba", "4c", 0.2834, 0.25, 0.437], ["Zn", "4c", 0.0907, 0.25, 0.7336], ["Al", "4c", 0.3751, 0.25, 0.9146], ["F", "4c", 0.1988, 0.25, 0.7265], ["F", "4c", 0.297, 0.25, 0.0645], ["F", "4c", 0.4626, 0.25, 0.7717], ["F", "8d", 0.0759, 0.5173, 0.5472], ["F", "8d", 0.0819, 0.5002, 0.9231], ["F", "8d", 0.1628, 0.5154, 0.2744]], "relaxed_in": "r²SCAN", "starting_structure": "a calculated one from the Materials Project"}, "ground_state": {"method": "r²SCAN", "program": "dft", "energy_above_hull_meV_per_atom": 5, "magnetic_order": "none"}, "notes_on_the_results": {"notes": ["By Löwdin's projections, Al's p orbital along the axis of Vzz holds 0.38 electrons, and the two across it 0.38 each on average. These counts move charge from anions to cations, so they compare only between sites with like neighbours, and to about 0.03 electron. In our tests an imbalance of under 0.2 electron followed the gradient poorly."]}, "run_times": {"this_property": ["r²SCAN single point with electric field gradients (52 atoms, 64 k-points): 33 s on 16 vCPUs (AMD EPYC).", "r²SCAN single point (52 atoms, 64 k-points): 49 s on 16 vCPUs (AMD EPYC).", "Together these used 22 vCPU-minutes."]}}